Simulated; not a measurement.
{"formula": "Na2B4O7", "space_group": "P-1", "property": "relaxed structure and ground state", "method": {"name": "RPBE", "program": "dft", "in_general": "The crystal is relaxed with density functional theory in a plane-wave PAW code, using RPBE, a GGA functional, with spin. DFT starts from a learned potential's guess (PET-MAD or PET-OMat) where that lies near the starting structure, and from the starting structure too where the guess goes far. A few collinear magnetic orders are tried wherever a moment survives, and the relaxation keeps the starting symmetry unless such an order lowers it. All this is at 0 K, for perfectly ordered crystals, without zero-point energy, spin–orbit coupling, a Hubbard U or long-range dispersion forces."}, "structure": {"cell": {"a": 6.711, "b": 8.92, "c": 10.87, "alpha": 93.72, "beta": 94.05, "gamma": 91.2}, "sites": [["Na", "2i", 0.0145, 0.044, 0.2732], ["Na", "2i", 0.0668, 0.5837, 0.6436], ["Na", "2i", 0.3277, 0.1574, 0.4823], ["Na", "2i", 0.3893, 0.3463, 0.8917], ["B", "2i", 0.1014, 0.3052, 0.0783], ["B", "2i", 0.1552, 0.7624, 0.0871], ["B", "2i", 0.1616, 0.7755, 0.466], ["B", "2i", 0.2579, 0.7409, 0.8698], ["B", "2i", 0.3333, 0.5642, 0.3529], ["B", "2i", 0.3707, 0.8238, 0.2951], ["B", "2i", 0.4236, 0.3251, 0.2245], ["B", "2i", 0.455, 0.9388, 0.7742], ["O", "2i", 0.0203, 0.8125, 0.5406], ["O", "2i", 0.0384, 0.7055, 0.8364], ["O", "2i", 0.0473, 0.2722, 0.9513], ["O", "2i", 0.1883, 0.8224, 0.2067], ["O", "2i", 0.1865, 0.6156, 0.432], ["O", "2i", 0.2917, 0.8984, 0.8357], ["O", "2i", 0.3019, 0.7362, 0.0075], ["O", "2i", 0.2967, 0.3469, 0.1071], ["O", "2i", 0.3, 0.8751, 0.4187], ["O", "2i", 0.346, 0.4122, 0.3331], ["O", "2i", 0.3704, 0.6334, 0.7971], ["O", "2i", 0.4002, 0.1627, 0.257], ["O", "2i", 0.4608, 0.0852, 0.7381], ["O", "2i", 0.4491, 0.6677, 0.2995]], "relaxed_in": "RPBE", "starting_structure": "a measured one from the Crystallography Open Database", "before_relaxation": {"space_group": "P-1", "cell": {"a": 6.549, "b": 8.626, "c": 10.491, "alpha": 93.25, "beta": 94.87, "gamma": 90.84}, "sites": [["Na", "2i", 0.0229, 0.0362, 0.2725], ["Na", "2i", 0.0608, 0.5781, 0.6437], ["Na", "2i", 0.3247, 0.1606, 0.4823], ["Na", "2i", 0.3898, 0.367, 0.8875], ["B", "2i", 0.1079, 0.3192, 0.0778], ["B", "2i", 0.1555, 0.7444, 0.0909], ["B", "2i", 0.1715, 0.7778, 0.4741], ["B", "2i", 0.2507, 0.7399, 0.8685], ["B", "2i", 0.3445, 0.556, 0.3666], ["B", "2i", 0.3817, 0.8155, 0.2994], ["B", "2i", 0.4291, 0.3227, 0.2288], ["B", "2i", 0.4489, 0.9466, 0.7797], ["O", "2i", 0.0253, 0.8189, 0.5449], ["O", "2i", 0.0281, 0.7053, 0.8351], ["O", "2i", 0.049, 0.2966, 0.9473], ["O", "2i", 0.1913, 0.8067, 0.2124], ["O", "2i", 0.1965, 0.6127, 0.4443], ["O", "2i", 0.284, 0.9026, 0.8408], ["O", "2i", 0.3016, 0.7226, 0.008], ["O", "2i", 0.3049, 0.3636, 0.1101], ["O", "2i", 0.3144, 0.8756, 0.4243], ["O", "2i", 0.3513, 0.4007, 0.345], ["O", "2i", 0.3607, 0.6348, 0.7879], ["O", "2i", 0.4005, 0.1544, 0.2497], ["O", "2i", 0.4516, 0.096, 0.7425], ["O", "2i", 0.4653, 0.6584, 0.3116]]}}, "values": {"volume_Å3_per_atom": 12.45, "density_g_per_cm3": 2.06, "formation_energy_eV_per_atom": -2.246, "band_gap_eV": 4.65, "least_direct_gap_eV": 4.71, "magnetic_order": "none"}, "measured": ["Measured at 298 K: a = 6.549 Å, b = 8.626 Å, c = 10.491 Å, α = 93.25°, β = 94.87° and γ = 90.84° (Nishiyasu and Kyono, Journal of Mineralogical and Petrological Sciences, 2023; COD 1570775). The relaxed volume is 9.8% larger. In the measured cell, the relaxed fractional coordinates put every atom within 0.22 Å of its measured place. One Na atom's nearest B in the measured crystal lies at 2.86 Å, and in the relaxed one those two lie 3.04 Å apart. Either the calculation or the measurement may be at fault, since published coordinates are often much less sure than the cell."], "notes_on_the_results": {"notes": ["Relaxed Na₂B₄O₇: space group P-1, 52 atoms in the primitive cell, 12.45 Å³ per atom, 2.06 g/cm³", "Neighbours: Na1 has 6 O at 2.35 to 2.91 Å [1 more O at 3.36 Å]. Na2 has 6 O at 2.32 to 2.80 Å. Na3 has 7 O at 2.35 to 3.04 Å [1 more O at 3.52 Å]. Na4 has 6 O (4 at 2.41 to 2.52 and 2 at 2.82 to 2.85 Å). B1, B2, B3, B5 and B8 have 3 O at 1.32 to 1.47 Å. B4, B6 and B7 have 4 O at 1.46 to 1.52 Å. O1 has 1 B at 1.32 Å and 3 Na (2 at 2.35 and 1 at 2.41 Å). O2 has 2 B at 1.37 and 1.51 Å (124° apart) and 2 Na at 2.32 and 2.62 Å. O3, O4, O6, O7 and O8 have 2 B at 1.36 to 1.51 Å (119 to 131° apart) and 1 Na at 2.38 to 2.52 Å. O5, O11 and O12 have 2 B at 1.39 to 1.52 Å (118 to 122° apart) and 2 Na at 2.49 to 2.82 Å. O9 has 2 B at 1.42 and 1.50 Å (115° apart) and 3 Na (1 at 2.57, 1 at 2.68 and 1 at 2.91 Å). O10 and O13 have 2 B at 1.36 to 1.50 Å (128 to 130° apart) and 2 Na at 2.80 to 2.97 Å. O14 has 2 B at 1.38 and 1.50 Å (117° apart) and 2 Na at 2.41 and 3.04 Å. The shortest Na–B distance is 2.76 Å and Na–Na 3.09 Å.", "Formation energy: −2.246 eV per atom, from bcc Na (space group Im-3m), α-rhombohedral B (space group R-3m) and O₂ molecules.", "Magnetism: no moments survive from a start with parallel spins.", "Band gap (RPBE): 4.65 eV, indirect, from the zone-boundary point k = (0, 0.5, −0.5) to Γ. The least direct gap is 4.71 eV, at Γ. Here k is in the reciprocal axes of the conventional cell."]}, "run_times": {"this_calculation": ["The learned potential PET-MAD, first guess at the structure, which DFT may not use (52 atoms): 20 s on 4 vCPUs (Intel Xeon).", "RPBE single point, 2 runs (52 atoms): 16 s (72 k-points) and 21 s (18 k-points, spin-polarised) on 16 vCPUs (AMD EPYC).", "RPBE relaxation (52 atoms, 18 k-points, 9 steps): 13 s on 16 vCPUs (AMD EPYC).", "RPBE single point with band energies, 2 runs (52 atoms, 18 k-points): 9 s (bands at 37 k-points) and 17 s (bands at 80 k-points) on 16 vCPUs (AMD EPYC).", "Together these used 22 vCPU-minutes."]}}